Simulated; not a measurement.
{"formula": "BiAlO3", "space_group": "R3m", "property": "point defect", "of": {"defect": "O vacancy"}, "method": {"name": "r²SCAN supercell at one k-point, searched from several starting structures in PBEsol, corrected for its size, and set against HSE06's band edges", "program": "VASP 6.6.1, with our DFT code for the band edges and the permittivity, and pydefect 0.10.1 for the correction", "known_error": "Seven anion vacancies' levels were 0.6 eV from measured ones on average; formation energies were 0.5 eV off for Schottky and Frenkel pairs, nearly all in halides, and a like calculation of neutral oxygen vacancies was 0.8 eV off."}, "notes": ["The band edges are HSE06's, by our DFT code, 4.0 eV apart. Aligned by the mean electrostatic potential, HSE06's valence-band top lies 0.79 eV below r²SCAN's, and its conduction-band bottom 0.09 eV above r²SCAN's, whose gap is 3.16 eV with the supercell's settings. These values leave out spin–orbit coupling, which narrows the ground state's gap by 0.35 eV. Unless it is said below, a deep level stays put while those edges move, so its depth changes by that edge's shift.", "The remaining notes are on the crystal's structure and ground state.", "A measured crystal that otherwise matches it is reported with a distortion to a lower symmetry, which the calculated one lacks.", "The measured crystal that matches it was made under high pressure, and may be only metastable at normal pressure.", "With spin–orbit coupling a gap in r²SCAN is usually too narrow, so it needn't be nearer the real one than the gap without."], "caution": "Some of these results are doubtful; see the notes after them.", "structure": {"cell": {"a": 5.375, "c": 6.728}, "sites": [["Bi", "3a", 0, 0, 0], ["Al", "3a", 0, 0, 0.4416], ["O", "9b", 0.161, 0.839, 0.2483]], "relaxed_in": "r²SCAN", "starting_structure": "a calculated one from the Open Quantum Materials Database"}, "values": {"stable_charges": null, "transition_levels": null, "formation_energy_with_fermi_level_at_valence_band_top_eV": null, "formation_energy_with_fermi_level_in_mid_gap_eV": null}, "ground_state": {"method": "r²SCAN", "program": "our DFT code", "energy_above_hull_meV_per_atom": 57, "magnetic_order": "none"}, "notes_on_the_results": {"notes": ["Charges from +2 to 0 were calculated, in a supercell of 80 atoms whose images lie 10.7 Å apart. There, at one mean-value k-point, away from Γ, VASP relaxed seven defect structures with PBEsol, and then, with r²SCAN, the best at each charge that the defect held. A relaxation stops, often at its first step in the second functional, once it is predicted to gain under 4 meV more in the first or 8 meV in the second, and that gain is counted. One that runs out of steps may have up to 50 meV left. The size correction (after Kumagai and Oba) uses a static permittivity of 17 to 46 by axis. Of two sites it is on the one that is lowest at a charge of +2, by 0.01 eV in PBEsol. Its other charges were started only there, and on another site its levels may differ.", "The defect's levels aren't settled, since the perfect crystal itself gains by the distortion that the defect sets off.", "What follows is what came out all the same, and none of it is settled. Started from the distortion around one of the defect's states, the perfect supercell falls by 1.20 eV in PBEsol, and each state's energy may hold a gain of that kind. As the Fermi level rises through the gap, the defect's charge goes from +2 to 0. (+2/0) lies 3.07 eV above the valence-band top and 0.97 eV below the conduction-band bottom. It takes more than one electron at once (negative U), and there the charge +1 lies 0.13 eV higher.", "At a charge of +2, its 2 nearest Al (at first 1.86 to 1.98 Å away) move about 0.25 Å outwards, and its nearest Bi (at first 2.24 Å away) moves about 0.3 Å outwards. At a charge of 0, its 2 nearest Al (at first 1.86 to 1.98 Å away) move about 0.2 Å outwards, and its nearest Bi (at first 2.24 Å away) moves about 0.3 Å inwards.", "Formation energy, not settled: 0.29 eV with the Fermi level in mid-gap (−3.75 eV at the valence-band top and 2.39 eV at the conduction-band bottom), under the conditions of growth that favour the defect most, with a chemical potential, counted from the element at 0 K, of −2.14 eV for O, in equilibrium with elemental Bi and solid Bi₂O₃ from the Materials Project. Under the conditions that favour it least, it costs 1.04 eV more. Where the energy is below zero, the defect would form until it had moved the Fermi level. These energies put the crystal 57 meV per atom above its competing phases of other formulas, so it is taken as level with them, which narrows the chemical potentials' range or fixes them.", "At a charge of 0 the defect can capture a hole from the valence-band top, which frees 2.94 eV. Its luminescence isn't settled, since its levels aren't, so these numbers are only for information. The atoms then move, by 4.8 amu^½ Å in mass-weighted distance, and give 0.84 eV to phonons, so the emission peaks at 2.10 eV. Of that relaxation, 0.32 eV is the correction for the cell's size, mostly for the ions' polarisation beyond it. The motion and its forces are only those within the cell. By the forces that set off that motion, the phonons' mean energy is 47 meV, and so the Huang–Rhys factor is 18. That makes the band 0.47 eV wide at half its height in the cold, and 0.55 eV at 300 K. The two states' parabolas cross 1.3 eV up, which is the classical barrier to capture without light. Any error in HSE06's gap passes into these energies. This capture is at the level (+1/0), 2.94 eV above the valence-band top and 1.11 eV below the conduction-band bottom. That isn't among the levels above, since the state at a charge of +1 misses being stable by 0.13 eV where it comes nearest. In that state, with one unpaired electron and 41% of the atoms' spin on one Bi, its 2 nearest Al (at first 1.86 to 1.98 Å away) move about 0.25 Å outwards, and its nearest Bi (at first 2.24 Å away) moves about 0.05 Å inwards.", "No run was made at a negative charge, since the search stops where PBEsol shows no level of the defect's own for more electrons, so such a state isn't ruled out.", "The remaining notes are on the crystal's structure and ground state.", "The crystal's relaxation began in space group Cm with 5 atoms in the primitive cell, and ended within 0.03 Å of the higher symmetry of space group R3m.", "Another structure of this formula, one built by analogy with a form of BiGaO₃, in space group Pcca, lies 10 meV per atom below the crystal.", "Without spin–orbit coupling, a wide gap in r²SCAN of an oxide of Bi is typically within about 10% of the measured edge of absorption."]}, "run_times": {"this_property": ["Our DFT code, r²SCAN single point, 2 runs (5 atoms): 4 s (144 k-points) and 9 s (700 k-points) on 4 vCPUs (AMD EPYC).", "Our DFT code, HSE06 single point with band energies (5 atoms, 108 k-points, bands at 4 k-points): 19 s on 16 vCPUs (AMD EPYC).", "Our DFT code, r²SCAN single point with band energies (5 atoms, 405 k-points, bands at 4 k-points): 8 s on 4 vCPUs (AMD EPYC).", "Our DFT code, r²SCAN DFPT Γ-point phonons, permittivity and Born charges with their ground state (5 atoms, 144 k-points, further k-points of its own for the field's response): 16 s on 16 vCPUs (AMD EPYC).", "pydefect, finite-size charge corrections, 9 runs: 2 to 3 s each on 4 vCPUs (AMD EPYC), summing to 21 s.", "Its runs, timed or not, include those on the perfect crystal, and any on an element, but not those behind its hull of competing phases."]}}